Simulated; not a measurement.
{"series": "Ions by the loss of Me from MMe2(NMe3), in the gas", "what_changes": "the central atom, M", "about": "These values are gathered from the members' own records, and the series may have further members that aren't given here. A pair of members is compared in the methods that have both. The methods disagree on it if two put it in opposite orders, each by more than any stated margin, and it's otherwise too close to tell if one is within that margin. Signs are counted likewise. A percentage is null where the mean size is within the margin. Agreement between methods doesn't show that they're right.", "quantities": [{"quantity": "the threshold at 0 K of dissociative attachment, with the electron on what is lost, in eV", "methods_and_checks": ["A threshold is the least energy that an electron has to bring for the parts at rest, with no barrier or resonance calculated, and a negative one means that the step gives out energy. Single points in PySCF, in a triple-zeta basis with diffuse functions (quadruple zeta for CCSD(T)), on ωB97X-D3(BJ) structures, with a shared spin–orbit shift and, unless the value is vertical, zero-point energy. A member may never have been made. Each ion has the lowest form that any start reached. Other isomers weren't searched for, and may lie lower. Thresholds of attachment aren't checked against measurements."], "members": [{"member": "e⁻ + ZnMe2(NMe3) → ZnMe(NMe3) + CH3⁻", "ωB97M-V": 3.16, "PBE0-D3(BJ)": 3.13, "r²SCAN-D4": 3.06, "B2GP-PLYP-D3(BJ)": 3.15}, {"member": "e⁻ + BMe2(NMe3) → BMe(NMe3) + CH3⁻", "ωB97M-V": 3.57, "PBE0-D3(BJ)": 3.94, "r²SCAN-D4": 3.92, "B2GP-PLYP-D3(BJ)": 3.73, "CCSD(T)": 3.56}, {"member": "e⁻ + AlMe2(NMe3) → AlMe(NMe3) + CH3⁻", "ωB97M-V": 2.15, "PBE0-D3(BJ)": 2.46, "r²SCAN-D4": 2.55, "B2GP-PLYP-D3(BJ)": 2.35, "CCSD(T)": 2.26}, {"member": "e⁻ + GaMe2(NMe3) → GaMe(NMe3) + CH3⁻", "ωB97M-V": 1.59, "PBE0-D3(BJ)": 1.76, "r²SCAN-D4": 1.82, "B2GP-PLYP-D3(BJ)": 1.71, "CCSD(T)": 1.66}, {"member": "e⁻ + InMe2(NMe3) → InMe(NMe3) + CH3⁻", "ωB97M-V": 1.28, "PBE0-D3(BJ)": 1.36, "r²SCAN-D4": 1.37, "B2GP-PLYP-D3(BJ)": 1.24, "CCSD(T)": 1.23}], "agreement": {"margin": 0.05, "all methods": {"on_each_member's_sign": {"agree": 5, "disagree": 0}, "on_each_pair's_order": {"agree": 10, "disagree": 0}}, "PBE0-D3(BJ) against ωB97M-V": {"on_each_member's_sign": {"agree": 5, "disagree": 0}, "on_each_pair's_order": {"agree": 10, "disagree": 0}, "mean_difference": 0.18, "mean_absolute_difference_as_percent_of_the_mean_size": 8.2, "mean_absolute_difference_in_changes_between_members_as_percent_of_their_mean_size": 16.7}, "r²SCAN-D4 against ωB97M-V": {"on_each_member's_sign": {"agree": 5, "disagree": 0}, "on_each_pair's_order": {"agree": 10, "disagree": 0}, "mean_difference": 0.194, "mean_absolute_difference_as_percent_of_the_mean_size": 10.0, "mean_absolute_difference_in_changes_between_members_as_percent_of_their_mean_size": 20.5}, "B2GP-PLYP-D3(BJ) against ωB97M-V": {"on_each_member's_sign": {"agree": 5, "disagree": 0}, "on_each_pair's_order": {"agree": 10, "disagree": 0}, "mean_difference": 0.086, "mean_absolute_difference_as_percent_of_the_mean_size": 4.5, "mean_absolute_difference_in_changes_between_members_as_percent_of_their_mean_size": 10.6}, "CCSD(T) against ωB97M-V": {"on_each_member's_sign": {"agree": 4, "disagree": 0}, "on_each_pair's_order": {"agree": 6, "disagree": 0}, "mean_difference": 0.03, "mean_absolute_difference_as_percent_of_the_mean_size": 2.8, "mean_absolute_difference_in_changes_between_members_as_percent_of_their_mean_size": 7.5}}}, {"quantity": "the threshold at 0 K of dissociative ionisation, in eV", "methods_and_checks": ["A threshold is the least energy that an electron has to bring for the parts at rest, with no barrier or resonance calculated, and a negative one means that the step gives out energy. Single points in PySCF, in a triple-zeta basis with diffuse functions (quadruple zeta for CCSD(T)), on ωB97X-D3(BJ) structures, with a shared spin–orbit shift and, unless the value is vertical, zero-point energy. A member may never have been made. Each ion has the lowest form that any start reached. Other isomers weren't searched for, and may lie lower. The check that follows covers only the members that are marked as within it. On 16 measured thresholds of dissociative ionisation (of halomethanes, three hydrides and three carbonyls), ωB97M-V is off by a mean of 0.25 eV (2.1%), which passes the limit of 3% that was set beforehand, as do its trends."], "members": [{"member": "e⁻ + ZnMe2(NMe3) → ZnMe(NMe3)⁺ + CH3 + 2 e⁻", "ωB97M-V": 7.89, "PBE0-D3(BJ)": 7.76, "r²SCAN-D4": 7.7, "B2GP-PLYP-D3(BJ)": 7.72}, {"member": "e⁻ + BMe2(NMe3) → BMe(NMe3)⁺ + CH3 + 2 e⁻", "ωB97M-V": 8.92, "PBE0-D3(BJ)": 8.89, "r²SCAN-D4": 8.75, "B2GP-PLYP-D3(BJ)": 8.76, "CCSD(T)": 8.95}, {"member": "e⁻ + AlMe2(NMe3) → AlMe(NMe3)⁺ + CH3 + 2 e⁻", "ωB97M-V": 8.22, "PBE0-D3(BJ)": 8.22, "r²SCAN-D4": 8.15, "B2GP-PLYP-D3(BJ)": 8.15, "CCSD(T)": 8.33}, {"member": "e⁻ + GaMe2(NMe3) → GaMe(NMe3)⁺ + CH3 + 2 e⁻", "ωB97M-V": 8.04, "PBE0-D3(BJ)": 7.96, "r²SCAN-D4": 7.91, "B2GP-PLYP-D3(BJ)": 7.94, "CCSD(T)": 8.11}, {"member": "e⁻ + InMe2(NMe3) → InMe(NMe3)⁺ + CH3 + 2 e⁻", "ωB97M-V": 7.74, "PBE0-D3(BJ)": 7.58, "r²SCAN-D4": 7.49, "B2GP-PLYP-D3(BJ)": 7.54, "CCSD(T)": 7.72}], "agreement": {"margin": 0.05, "all methods": {"on_each_member's_sign": {"agree": 5, "disagree": 0}, "on_each_pair's_order": {"agree": 10, "disagree": 0}}, "PBE0-D3(BJ) against ωB97M-V": {"on_each_member's_sign": {"agree": 5, "disagree": 0}, "on_each_pair's_order": {"agree": 10, "disagree": 0}, "mean_difference": -0.08, "mean_absolute_difference_as_percent_of_the_mean_size": 1.0, "mean_absolute_difference_in_changes_between_members_as_percent_of_their_mean_size": 15.6}, "r²SCAN-D4 against ωB97M-V": {"on_each_member's_sign": {"agree": 5, "disagree": 0}, "on_each_pair's_order": {"agree": 10, "disagree": 0}, "mean_difference": -0.162, "mean_absolute_difference_as_percent_of_the_mean_size": 2.0, "mean_absolute_difference_in_changes_between_members_as_percent_of_their_mean_size": 15.6}, "B2GP-PLYP-D3(BJ) against ωB97M-V": {"on_each_member's_sign": {"agree": 5, "disagree": 0}, "on_each_pair's_order": {"agree": 10, "disagree": 0}, "mean_difference": -0.14, "mean_absolute_difference_as_percent_of_the_mean_size": 1.7, "mean_absolute_difference_in_changes_between_members_as_percent_of_their_mean_size": 12.3}, "CCSD(T) against ωB97M-V": {"on_each_member's_sign": {"agree": 4, "disagree": 0}, "on_each_pair's_order": {"agree": 6, "disagree": 0}, "mean_difference": 0.0475, "mean_absolute_difference_as_percent_of_the_mean_size": 0.7, "mean_absolute_difference_in_changes_between_members_as_percent_of_their_mean_size": 11.6}}}]}